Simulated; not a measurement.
{"formula": "Ta2V3Si", "space_group": "R-3m", "property": "electric field gradients and quadrupole couplings", "method": {"name": "r²SCAN", "program": "dft", "known_error": "In our tests on 74 crystals, 83 quadrupole couplings of various elements lay typically 10% from the measured ones, and within 25% four times in five, though small ones can be far off."}, "notes": ["The gradients are for atoms at rest. Vzz is the tensor's principal value of largest size. A coupling is the size of eQVzz/h, for the isotope's tabulated quadrupole moment Q (Stone, IAEA, INDC(NDS)-0833, 2021).", "Spin–orbit coupling is left out, which can move the gradients at and beside Ta. In our tests it moved some heavy elements' by next to nothing, and Bi's in Bi₂Se₃ by over half."], "caution": "Some of these results are doubtful; see the notes after them.", "values": {"sites": {"Ta": {"Vzz_1e21_V_per_m2": -8.22, "asymmetry": 0.0, "isotope": "181Ta", "quadrupole_coupling_size_MHz": 630, "highest_NQR_line_MHz": 135}, "V": {"Vzz_1e21_V_per_m2": 1.59, "asymmetry": 0.06, "Vzz_axis": "along c", "isotope": "51V", "quadrupole_coupling_size_MHz": 1.99, "highest_NQR_line_MHz": 0.427}, "Si": {"Vzz_1e21_V_per_m2": -3.94, "asymmetry": 0.0}}}, "structure": {"cell": {"a": 4.921, "c": 12.545}, "sites": [["Ta", "6c", 0, 0, 0.3743], ["V", "9d", 0.5, 0, 0.5], ["Si", "3a", 0, 0, 0]], "relaxed_in": "r²SCAN", "starting_structure": "a calculated one from the Alexandria database"}, "ground_state": {"method": "r²SCAN", "program": "dft", "energy_above_hull_meV_per_atom": 43, "magnetic_order": "none"}, "notes_on_the_results": {"notes": ["Among the atoms of V, Vzz lies along 3 different directions.", "By Löwdin's projections, V's d orbitals hold 4.04 electrons, and dxy + dx²−y² − (dxz + dyz)/2 − dz² is +0.25, with z along the axis of Vzz. These counts move charge from anions to cations, so they compare only between sites with like neighbours, and to about 0.03 electron. A positive imbalance makes Vzz more positive, but uneven p orbitals, which aren't counted, often outweigh it.", "At Ta and Si, a coarser mesh of k-points may change the gradient by up to a quarter, or by 0.04 × 10²¹ V/m² where it is small.", "The remaining notes are on the crystal's structure and ground state.", "Another structure of this formula, one from the Materials Project in space group P6_3/mmc, lies 7 meV per atom below the crystal."]}, "run_times": {"this_property": ["r²SCAN single point with electric field gradients (6 atoms, 17×17×17 k-mesh): 15 s on 16 vCPUs (Intel Xeon).", "r²SCAN single point with electric field gradients (6 atoms, 13×13×13 k-mesh): 25 s on 4 vCPUs (Intel Xeon).", "r²SCAN single point (6 atoms, 1,024 k-points): 19 s on 4 vCPUs (Intel Xeon).", "Together these used 6.9 vCPU-minutes."]}}